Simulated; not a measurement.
{"formula": "LiTl3Sb2Se6", "space_group": "C2/m", "property": "Bader charges", "method": {"name": "r²SCAN+rVV10, with Bader's analysis of the density", "program": "our DFT code", "known_error": "In our tests on over 100 crystals, our DFT code's and VASP's mean charges of an element differed by 0.01 e in the median, and by about 0.3 e at most, in perchlorates, where our DFT code's match a calculation with all the electrons."}, "notes": ["A Bader charge is not an oxidation state: in a salt it's usually smaller, and in an alloy it also counts how the atoms share the space.", "Our own script averages the atoms' charges, and gives any maximum of the density on a bond between two like atoms of a non-metal or metalloid to those atoms.", "Electrons between the atoms, as in an electride, count as an atom's unless the density has a maximum there.", "The values leave out spin–orbit coupling."], "structure": {"cell": {"a": 7.073, "b": 12.307, "c": 7.505, "beta": 108.17}, "sites": [["Li", "2a", 0, 0, 0], ["Tl", "2d", 0, 0.5, 0.5], ["Tl", "4h", 0, 0.1622, 0.5], ["Sb", "4g", 0, 0.3338, 0], ["Se", "4i", 0.261, 0, 0.7902], ["Se", "8j", 0.2421, 0.167, 0.2227]], "relaxed_in": "r²SCAN+rVV10", "starting_structure": "a calculated one from the Alexandria database"}, "values": {"mean_charges_e": {"Li": 0.9, "Tl": 0.57, "Sb": 1.05, "Se": -0.79}, "mean_basin_volumes_Å3": {"Li": 4.0, "Tl": 26.8, "Sb": 21.5, "Se": 30.5}}, "ground_state": {"method": "r²SCAN+rVV10", "program": "our DFT code", "energy_above_hull_meV_per_atom": 26, "magnetic_order": "none"}, "run_times": {"this_property": ["Our DFT code, r²SCAN+rVV10 single point with Bader charges (12 atoms, 288 k-points): 32 s on 16 vCPUs (Intel Xeon)."]}}